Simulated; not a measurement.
{"material": "rutile TiO₂, as a (110) film clamped to the lattice of RhO₂", "wanted": "its permittivity, soft modes and gap, as a capacitor's dielectric", "series": ["rutile TiO₂, as a (110) film clamped to the lattice of an electrode: the electrode changes", "rutile TiO₂, as a (110) film strained towards the lattice of RhO₂: the share of the misfit changes", "rutile TiO₂, as a (hkl) film clamped to the lattice of RhO₂: the film's plane changes"], "method": "Plane-wave PAW DFT in VASP 6.6.1 (a patched build, r10), at 0 K and without spin, in a neutral periodic cell, Ti₈O₁₆. It has a cutoff of 600 eV, mostly the GW potentials, a correction for Pulay stress, and 16 k-points, moved a quarter of a step off Γ. The learned potential PET-MAD searched for distortions from 33 shaken starts, and PBEsol relaxed its lowest minimum. As that was polar, PBEsol also relaxed three starts with rutile's vibration at (½, ½, ¼) in place of the polar shift, of which none ended clearly lower. Each functional relaxed the atoms and the lattice itself, and went on downhill wherever a vibration at Γ was unstable, alone or with a strain, whose stiffness was taken from the learned potential. So only distortions with this cell's period were tried. The film is a bulk cell with no surfaces, which can stretch and shear out of its plane. Its strain is counted from the stress-free cell's lattice in the same functional, made tetragonal at its own volume, and is positive in tension. The electrode gives only its lattice, which is relaxed in that functional without spin. The misfit is between the two crystals' lattices, each averaged to its ideal phase's symmetry. Force constants are by central differences: along all 69 directions in PBEsol, and along the soft and polar ones (13 in r²SCAN+rVV10 and 13 in the LDA) in the others, with PBEsol's between the rest. Optical permittivities and Born charges are by perturbation theory, which VASP doesn't have for meta-GGAs. So each permittivity that is labelled r²SCAN+rVV10 has that functional's structure and forces, but PBEsol's optical part and Born charges on that structure. For fields of 1 MV/cm, the atoms are relaxed at fixed strain under the field's forces on their zero-field Born charges, with the symmetry that the field leaves. Gaps are on a finer mesh through Γ. A hybrid's is for the r²SCAN+rVV10 structure, as PBEsol's gap there plus the hybrid's change from it on a coarse mesh. The dielectric-dependent hybrid is PBE0 with its share of exact exchange set to 1 over PBEsol's mean optical permittivity there.", "definitions": "Permittivities are relative and at fixed strain, for one domain with classical ions at 0 K, and have no part from moving walls, hopping defects or carriers. a, b and c are the conventional axes of the ideal rutile structure, as this cell deforms them. Where it shears them, values along a, b and c are along the three perpendicular directions that lie nearest to them. A mean is a third of the trace. A numerical range is for every force constant being 0.1 eV/Å² stiffer or softer, and a permittivity is given as over a value where a direction that carries a dipole is too flat to resolve. The permittivity between two fields is the change in electric displacement over the change in field, each applied to the relaxed cell. An axis's soft mode is the lowest transverse vibration that gives at least a tenth of the ions' permittivity along it, or else the one that gives most. Where several give about a tenth, a slight change in the forces can change which that is. Even with no strain, a film's plane can split equal vibrations, and so their share. A negative frequency is an imaginary one. A polar distortion is one that allows a polarisation which the ions on their ideal sites wouldn't, and may be only a dopant's off-centring. Shifts are from the nearest ideal sites, less the anions' mean shift. Their polarisation has no part from the electrons, and includes that of the atoms that move around a dopant or vacancy, which isn't ferroelectricity. Space groups hold within 0.012 Å, and coordinations are Hoppe's effective ones. A cell's framework is the bonds of the cations on Ti's sites, up to 1.3 times each one's mean length. The cell counts as its phase while it keeps most of the ideal framework's bonds, gains few others, and keeps roughly its shape, so it may be tilted, distorted, or rebuilt around a dopant.", "known_errors": ["Against measurements, where the first method is judged by marks that were set beforehand. In these checks alone, a cell with any polar distortion counts as having a 1/ε of 0, since none of the measured crystals is ferroelectric.", "1/ε of rutile, anatase, SnO₂ and GeO₂ at room temperature, in r²SCAN+rVV10, PBEsol and the LDA: 7 values are off by a mean 27%, 31% and 21%, or with signs −23%, −31% and −19% (mark 20%). That misses.", "1/ε of rutile, titanates and BaZrO₃ under 50 K, in r²SCAN+rVV10, PBEsol and the LDA: 6 values are off by a mean 32%, 49% and 31%, or with signs −27%, −49% and −2.7% (mark 20%). That misses.", "1/ε between undoped oxides or their axes, in r²SCAN+rVV10, PBEsol and the LDA: 20 changes are off by 23%, 24% and 26% of their mean size (mark 50%); the sign is right in 20, 20 and 20 of 20 (mark 80%). That passes. Scored again afterwards, with each polar cell's own permittivity: 20 changes are off by 24%, 26% and 26% of their mean size; the sign is right in 20, 19 and 20 of 20.", "Anatase's soft mode under strain, with no measurement on strained rutile, in r²SCAN+rVV10, PBEsol and the LDA: 3 changes are off by 113%, 121% and 62% of their mean size (mark 50%); the sign is right in 3, 3 and 3 of 3 (mark 100%). That misses.", "SrTiO₃'s permittivity between ±1 MV/cm at room temperature, from a fit that is probably extrapolated, and which of two directions in rutile a field lowers more, in r²SCAN+rVV10, PBEsol and the LDA: 1 value is off by 39%, 54% and 17%, or with signs 39%, 54% and 17% (mark 30%); the sign is right in 1, 1 and 1 of 1 (mark 100%). That misses.", "Undoped oxides' soft modes at room temperature, in r²SCAN+rVV10, PBEsol and the LDA: 11 values are off by a mean 17%, 27% and 15%, or with signs −14%, −27% and −9% (mark 15%). That misses.", "Lattice constants from rutile to RuO₂, IrO₂ and SnO₂, in r²SCAN+rVV10, PBEsol and the LDA: 6 changes are off by 10%, 17% and 16% of their mean size (mark 20%); the sign is right in 6, 6 and 6 of 6 (mark 100%). That passes.", "Undoped oxides' lattice constants at room temperature, in r²SCAN+rVV10, PBEsol and the LDA: 12 values are off by a mean 0.2%, 0.3% and 1.2%, or with signs −0.2%, −0.3% and −1.2% (mark 0.5%). That passes.", "Undoped oxides' optical permittivity, which for the first method is PBEsol's on its structure, in r²SCAN+rVV10, PBEsol and the LDA: 7 values are off by a mean 15%, 16% and 15%, or with signs 15%, 16% and 15% (mark 10%). That misses.", "Undoped oxides' gaps, mostly optical ones, in HSE06, the dielectric-dependent hybrid, r²SCAN+rVV10, PBEsol and the LDA: 18 values are off by a mean 8%, 6%, 29%, 42% and 40%, or with signs −2.6%, 3.0%, −29%, −42% and −40% (mark 10%); 11 changes are off by 38%, 20%, 38%, 48% and 43% of their mean size (mark 50%); the sign is right in 10, 11, 10, 9 and 10 of 11 (mark 80%). That passes.", "Undoped rutile TiO₂ is much too soft here. Its permittivity in r²SCAN+rVV10 is about 270 along a and 440 along c, against a measured 90 and 167 at room temperature, and 115 and 251 at 4 K (Samara and Peercy). So it probably turns polar too readily with strain or dopants. In PBEsol even the stress-free crystal distorts, by its vibration at (½, ½, ¼), which the real one doesn't.", "A ferroelectric cell's permittivity is that of one frozen domain. So a dopant or strain that makes it more polar can lower it here, and yet raise it at room temperature, by bringing the Curie point nearer. No such permittivity has a check against measurements.", "A finer k-mesh moved a soft mode's force constant by up to 0.1 eV/Å² in rutile, anatase and SrTiO₃, which is about 3% of a permittivity of 100, and 30% of one of 1,000. Equivalent axes can differ by as much. Four cases were repeated whole on finer meshes, which moved their gaps by under 1%.", "In the first 63 repeats in Quantum ESPRESSO, with other potentials, PBEsol's 1/ε differed by a median 3%. Soft crystals differed more: KTaO₃'s permittivity was about 330 here and 2,500 there, and BaO's 109 and 75.", "The learned potential slightly favours polar forms. Of the first 135 cells that were searched again from another seed, two ended lower, by 1 and 4 meV per formula unit. "], "doubts": ["Some of these results are doubtful; see the notes after them."], "static_permittivity_normal_to_the_film": {"r²SCAN+rVV10": 231, "PBEsol": 172, "LDA": 211}, "static_permittivity_along_a_b_c": {"r²SCAN+rVV10": [169, 169, 131], "PBEsol": [128, 128, 85.1], "LDA": [156, 156, 147]}, "mean_static_permittivity": {"r²SCAN+rVV10": 156, "PBEsol": 113, "LDA": 153}, "principal_static_permittivities": {"r²SCAN+rVV10": [107, 131, 231], "PBEsol": [83.8, 85.1, 172], "LDA": [101, 147, 211]}, "optical_permittivity_along_a_b_c": {"PBEsol on the r²SCAN+rVV10 structure": [7.58, 7.58, 8.14], "PBEsol": [7.4, 7.4, 7.82], "LDA": [7.65, 7.65, 8.22]}, "normal to the film": {"static_permittivity's_numerical_range": {"r²SCAN+rVV10": [217, 247], "PBEsol": [163, 181], "LDA": [199, 224]}, "permittivity_between_fields_of_±1_MV_per_cm": {"r²SCAN+rVV10": 245, "PBEsol": 177, "LDA": 222}, "polarisation_gained_in_each_field_uC_per_cm2": {"r²SCAN+rVV10": [21.62, 21.62], "PBEsol": [15.56, 15.56], "LDA": [19.58, 19.58]}, "energy_stored_in_each_field_J_per_cm3": {"r²SCAN+rVV10": [11.05, 11.05], "PBEsol": [7.83, 7.83], "LDA": [9.97, 9.97]}}, "soft_mode_along_a_b_c_per_cm": {"r²SCAN+rVV10": [119, 119, 137], "PBEsol": [131, 131, 160], "LDA": [123, 123, 129]}, "its_share_of_the_ions'_permittivity": {"r²SCAN+rVV10": [0.67, 0.67, 0.28], "PBEsol": [0.65, 0.65, 0.2], "LDA": [0.66, 0.66, 0.33]}, "the_cell's_lowest_and_highest_optical_vibration_per_cm": {"PBEsol": [47, 826]}, "gap_eV": {"r²SCAN+rVV10": 2.36, "PBEsol": 2.05, "LDA": 1.96, "HSE06": 3.54, "dielectric-dependent hybrid": 3.15}, "dielectric-dependent_hybrid's_share_of_exact_exchange": 0.129, "space_group": {"r²SCAN+rVV10": "Cmm2, with a polar distortion", "PBEsol": "Cmm2, with a polar distortion", "LDA": "Cmm2, with a polar distortion"}, "a_b_c_A": {"r²SCAN+rVV10": [4.504, 4.504, 3.085], "PBEsol": [4.509, 4.509, 3.08], "LDA": [4.464, 4.464, 3.061]}, "angles_deg": {"r²SCAN+rVV10": [90.0, 90.0, 89.2], "PBEsol": [90.0, 90.0, 89.0], "LDA": [90.0, 90.0, 89.1]}, "volume_per_formula_unit_A3": {"r²SCAN+rVV10": 31.29, "PBEsol": 31.29, "LDA": 30.5}, "mean_polar_shift_of_Ti_along_a_b_c_A": {"r²SCAN+rVV10": [0.0, 0.0, 0.127], "PBEsol": [0.0, 0.0, 0.158], "LDA": [0.0, 0.0, 0.119]}, "polarisation_of_the_ions'_shifts_by_formal_charges_uC_per_cm2": {"r²SCAN+rVV10": 26.0, "PBEsol": 32.4, "LDA": 25.0}, "as_a_film": {"normal_along_a_b_c": [0.71, 0.71, 0.0], "electrode's_a_c_A": {"r²SCAN+rVV10": [4.472, 3.085], "PBEsol": [4.467, 3.08], "LDA": [4.428, 3.061]}, "strain_of_a_c_that_sets_the_plane_percent": {"r²SCAN+rVV10": [-2.44, 4.56], "PBEsol": [-2.74, 4.78], "LDA": [-2.71, 4.85]}, "mean_stress_in_the_plane_GPa": {"r²SCAN+rVV10": 3.5, "PBEsol": 2.3, "LDA": 3.6}, "energy_over_the_stress-free_cell_meV_per_formula_unit": {"r²SCAN+rVV10": 72.7, "PBEsol": 70.7, "LDA": 82.1}}, "what_explains_them_in_r²SCAN+rVV10": {"by_element": {"Ti": {"mean_bond_A": 1.948, "shortest_bond_A": 1.88, "coordination": 5.6, "largest_shift_A": 0.15, "mean_PBEsol_born_charge_along_a_b_c_e": [6.42, 6.42, 6.93]}, "O": {"largest_shift_A": 0.01, "mean_PBEsol_born_charge_along_a_b_c_e": [-3.21, -3.21, -3.47]}}, "framework's_bonds": {"ideal": 48, "lost": 0, "new": 0}, "valence_edge": {"over_the_mean_potential_at_the_oxygen_cores_eV": 122.79, "elements'_shares": {"O": 1.0}}, "conduction_edge": {"over_the_mean_potential_at_the_oxygen_cores_eV": 125.15, "elements'_shares": {"Ti": 0.95, "O": 0.05}}}, "changes": {"from": "rutile TiO₂, as a (110) film at 0% biaxial strain", "1000 over the static permittivity normal to the film": {"r²SCAN+rVV10": 0.6, "PBEsol": 2.4, "LDA": -0.4, "methods_agree_on_the_sign": "no"}, "1000 over the mean static permittivity": {"r²SCAN+rVV10": 3.3, "PBEsol": 6.8, "LDA": 2.4, "methods_agree_on_the_sign": "yes"}, "the permittivity between fields of ±1 MV/cm normal to the film": {"r²SCAN+rVV10": 52.0, "PBEsol": -48.0, "LDA": 59.0, "methods_agree_on_the_sign": "no"}, "the gap, in eV": {"r²SCAN+rVV10": 0.15, "PBEsol": 0.18, "LDA": 0.12, "HSE06": 0.14, "dielectric-dependent hybrid": 0.15, "methods_agree_on_the_sign": "yes"}}, "r²SCAN+rVV10_structure": {"cell_A": [[4.536, 4.536, 0.0], [4.472, -4.472, 0.0], [-4.504, -0.032, -6.17]], "fractional_positions": {"Ti": "0.3662 0.8662 0.7324; 0.1162 0.6162 0.2324; 0.8662 0.3662 0.7324; 0.2451 0.2451 0.4901; 0.6162 0.1162 0.2324; 0.9951 0.9951 0.9901; 0.7451 0.7451 0.4901; 0.4951 0.4951 0.9901", "O": "0.3786 0.1827 0.7571; 0.3786 0.5744 0.7571; 0.0565 0.7533 0.5066; 0.4501 0.7533 0.5066; 0.1286 0.3244 0.2571; 0.1286 0.9327 0.2571; 0.2001 0.5033 0.0066; 0.8786 0.0744 0.7571; 0.8786 0.6827 0.7571; 0.5565 0.2533 0.5066; 0.9501 0.2533 0.5066; 0.6286 0.4327 0.2571; 0.3065 0.0033 0.0066; 0.7001 0.0033 0.0066; 0.6286 0.8244 0.2571; 0.8065 0.5033 0.0066"}}, "notes_on_the_results": {"doubts": ["In r²SCAN+rVV10, PBEsol and the LDA the cell is polar, so its permittivity may be a frozen ferroelectric's, and far from that at room temperature."]}, "run_times": ["a search with the learned potential PET-MAD, 3 runs (12 to 24 atoms): 54 to 68 s each on 16 vCPUs (AMD EPYC).", "PBEsol relaxation in VASP, 13 runs (12 to 24 atoms): 225 to 1,253 s each on 16 vCPUs (AMD EPYC, Intel Xeon).", "PBEsol forces on displaced atoms in VASP, 10 runs (24 atoms): 512 to 931 s each on 16 vCPUs (AMD EPYC, Intel Xeon).", "r²SCAN+rVV10 relaxation in VASP, 4 runs (12 to 24 atoms): 858 to 1,550 s each on 16 vCPUs (AMD EPYC).", "PBEsol permittivity and Born charges by perturbation theory in VASP, 3 runs (24 atoms): 982 to 1,226 s each on 16 vCPUs (AMD EPYC).", "r²SCAN+rVV10 forces on displaced atoms in VASP, 5 runs (24 atoms): 730 to 1,099 s each on 16 vCPUs (AMD EPYC, Intel Xeon).", "r²SCAN+rVV10 relaxation under constant forces in VASP, 2 runs (24 atoms): 1,106 to 1,312 s each on 16 vCPUs (AMD EPYC).", "r²SCAN+rVV10 levels on a fine mesh in VASP (24 atoms): 344 s on 16 vCPUs (Intel Xeon).", "PBEsol relaxation under constant forces in VASP (24 atoms): 233 s on 16 vCPUs (Intel Xeon).", "PBEsol levels on a fine mesh in VASP, 3 runs (24 atoms): 206 to 322 s each on 16 vCPUs (AMD EPYC, Intel Xeon).", "LDA relaxation in VASP, 3 runs (12 to 24 atoms): 344 to 1,297 s each on 16 vCPUs (AMD EPYC).", "LDA forces on displaced atoms in VASP, 2 runs (24 atoms): 286 to 991 s each on 16 vCPUs (AMD EPYC, Intel Xeon).", "LDA permittivity and Born charges by perturbation theory in VASP (24 atoms): 812 s on 16 vCPUs (AMD EPYC).", "LDA relaxation under constant forces in VASP (24 atoms): 421 s on 16 vCPUs (AMD EPYC).", "LDA levels on a fine mesh in VASP (24 atoms): 155 s on 16 vCPUs (Intel Xeon).", "HSE06 single point in VASP, 2 runs (24 atoms): 408 to 667 s each on 32 vCPUs (AMD EPYC, Intel Xeon).", "dielectric-dependent hybrid single point in VASP (24 atoms): 536 s on 32 vCPUs (AMD EPYC)."]}